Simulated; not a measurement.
{"title": "The residual resistivity of VSi2 (C40) with vacancies on sites of V, 3.2 for each 100 of all its sites, which is 10% of its V sites", "composition, at.%": {"V": 31.1, "Si": 68.9}, "the perfect crystal": "VSi2 (C40), P6_222 (180)", "series": ["The residual resistivity of VSi2 (C40) with vacancies on sites of V", "The residual resistivity of VSi2 (C40) with defects, about 3 for each 100 of all the crystal's sites", "The residual resistivity of silicides with vacancies on sites of the other element, about 3 for each 100 of all the crystal's sites"], "method": "The Kubo–Greenwood formula, summed by our own script on the levels and velocities of plane-wave PAW DFT in VASP 6.6.1, in r²SCAN, PBEsol and LDA, all on structures that PBEsol relaxed at 400 eV on 2×2×2 k-points. Each method has one self-consistent run on each cell, on 8 other inequivalent k-points, at 400 eV, with a Gaussian smearing of 0.1 eV and the PBE PAW datasets Si and V_pv. These cells have no spin, since PBEsol, begun with parallel moments, had kept none over 0.15 μB by the end of its relaxation, though its iterations can lose weak ones. A periodic cell conducts perfectly by itself, so each one's conductivity, as a mean over directions, was summed with an added scattering rate η of 0.1 to 0.5 eV (a Lorentzian's half width), and fitted to 1/(ρ + aη) + cη. The result is the cells' mean ρ, and the extrapolation is our own. The atoms are at rest, so it leaves out phonons, as well as grain boundaries, surfaces, spin–orbit coupling and localisation beyond the cell.", "structures found by": "Three supercells of different shapes each had 63 V and 126 Si sites. In each, 6 random V atoms were taken out. Each cell was shaken and relaxed on the learned potential PET-MAD, and PBEsol then relaxed its atoms and its cell. The disorder is frozen in, and wasn't annealed. We didn't calculate whether the crystal would hold so much, or would hold it in this form, so a real film may instead have other defects, clusters or a second phase.", "our tests": "We compared about 680 of our results with about 3 defects for each 100 sites, in PBEsol, with the dilute limit by another method and program, which they needn't match exactly. In hosts with ample carriers, about 530 defects with no spin gave a median of 0.99 times that limit, with four fifths between 0.78 and 1.22 times, and all between 0.3 and 2.5. Another 70 weak scatterers, whose limit is under 5 µΩ·cm, gave 0.8 to 2.3 times, and 34 that were run with spin 0.2 to 1.9. In semimetals and other hosts with few carriers, 46 gave 0.1 to 3.3 times. That leaves out the cases that we call unresolved and ten whose guests lay in another place, and no larger amount was compared. The functionals share these errors, so their spread is no bound on them.", "lab check": "This method narrowly passed its lab check on crystals. r²SCAN (or PBEsol, for three with moments) was off by a factor of 1.32 on average, where our limit for passing is 1.35, against the measured residual resistivities of 21 crystals with 2 to 26% of vacancies or solutes. It gave 0.6 to 1.3 times the measured value, but 3.5 times for one nitride whose perfect crystal is unstable. It put in the right order all ten pairs that differ only in amount, and whose measured values differ by over 20%. None had interstitials or exchanged atoms, and none was of NiAl, TiN, Ru, Mo, Rh or Ir.", "doubts": ["Some of these results are doubtful; see the notes after them."], "results": {"r²SCAN": {"the residual resistivity, in µΩ·cm": 198, "the same from each cell alone, µΩ·cm": [189, 188, 217], "the same from η of 0.2 to 0.6 eV, µΩ·cm": 203, "the same for the perfect crystal, which should give zero, µΩ·cm": 17.2, "states at the Fermi level, per eV and atom": 0.39, "the perfect crystal's states there": 0.66}, "PBEsol": {"the residual resistivity, in µΩ·cm": 195, "the same from each cell alone, µΩ·cm": [185, 188, 211], "the same from η of 0.2 to 0.6 eV, µΩ·cm": 200, "the same for the perfect crystal, which should give zero, µΩ·cm": 18.7, "states at the Fermi level, per eV and atom": 0.42, "the perfect crystal's states there": 0.72}, "LDA": {"the residual resistivity, in µΩ·cm": 196, "the same from each cell alone, µΩ·cm": [186, 189, 212], "the same from η of 0.2 to 0.6 eV, µΩ·cm": 201, "the same for the perfect crystal, which should give zero, µΩ·cm": 18.9, "states at the Fermi level, per eV and atom": 0.42, "the perfect crystal's states there": 0.72}}, "the methods' range, as % of their mean": 2, "the resistivity over the number of defects for each 100 of all the sites, µΩ·cm": {"r²SCAN": 62, "PBEsol": 61, "LDA": 62}, "each element's rough share of the states at the Fermi level within the atoms' spheres, in r²SCAN, %": {"V": 90, "Si": 10}, "the relaxed cells, in PBEsol": {"density, g/cm³": 4.58, "the perfect crystal's density, g/cm³": 4.76, "swelling over the perfect crystal with as many sites, % by volume (unsure by 0.5 points or more)": -0.7, "the largest principal strain of any cell against the perfect crystal, at equal volumes, % (unsure by up to 2 points)": 0.3, "rms move of the atoms from their sites, Å": 0.05, "shortest and typical distance from an atom of the first element to the nearest of the second, Å": {"V–V": [3.04, 3.07], "V–Si": [2.45, 2.47], "Si–Si": [2.4, 2.46]}}, "the first cell": {"vectors, Å": [[-11.262, 3.911, 0.003], [2.254, 3.907, -12.661], [-6.75, -11.715, -6.326]], "atoms, Å": [["Si", -9.07, -1.34, -15.79], ["Si", -12.37, -0.65, -13.71], ["Si", -12.4, -4.6, -5.33], ["Si", -11.22, -2.57, -15.77], ["Si", -7.89, -3.25, -13.7], ["Si", -12.38, -7.08, -5.32], ["Si", -6.75, -5.19, -9.49], ["Si", -10.19, -4.55, -7.35], ["Si", -7.84, -4.53, -11.61], ["Si", -9.01, -6.53, -9.49], ["Si", -5.59, -7.19, -7.36], ["Si", -7.89, -7.16, -11.6], ["Si", -4.49, -1.29, -15.81], ["Si", -7.9, -0.65, -13.7], ["Si", -7.86, -4.56, -5.26], ["Si", -6.77, -2.61, -15.79], ["Si", -3.43, -3.23, -13.71], ["Si", -7.81, -7.17, -5.22], ["Si", -9.04, -1.28, -9.5], ["Si", -12.42, -0.63, -7.39], ["Si", -10.16, -0.71, -11.66], ["Si", -11.28, -2.68, -9.53], ["Si", -7.88, -3.28, -7.38], ["Si", -10.12, -3.19, -11.67], ["Si", -9.0, -1.27, -3.16], ["Si", -10.16, 3.27, -13.72], ["Si", -10.11, -0.64, -5.27], ["Si", -11.27, -2.64, -3.18], ["Si", -5.61, 0.63, -13.72], ["Si", -10.17, -3.27, -5.27], ["Si", -13.51, -1.29, -9.48], ["Si", -5.66, -4.54, -7.38], ["Si", -3.36, -4.57, -11.56], ["Si", -4.51, -6.51, -9.46], ["Si", -12.45, -3.24, -7.43], ["Si", -14.57, -3.27, -11.52], ["Si", -13.52, -1.28, -3.17], ["Si", -3.37, -0.72, -13.67], ["Si", -3.36, -4.53, -5.27], ["Si", -2.25, -2.61, -15.86], ["Si", -10.13, 0.66, -13.74], ["Si", -14.67, -3.28, -5.28], ["Si", -4.46, -1.34, -9.54], ["Si", -7.91, -0.65, -7.39], ["Si", -5.62, -0.64, -11.61], ["Si", -6.75, -2.64, -9.49], ["Si", -3.35, -3.26, -7.39], ["Si", -5.64, -3.26, -11.6], ["Si", -4.51, -1.28, -3.16], ["Si", -5.65, 3.29, -13.71], ["Si", -5.61, -0.64, -5.28], ["Si", -6.76, -2.65, -3.16], ["Si", -1.11, 0.63, -13.7], ["Si", -5.66, -3.26, -5.27], ["Si", -6.75, 2.62, -9.52], ["Si", -10.15, 3.27, -7.39], ["Si", -7.85, 3.27, -11.62], ["Si", -9.01, 1.27, -9.5], ["Si", -5.6, 0.64, -7.39], ["Si", -7.9, 0.63, -11.6], ["Si", -6.75, 2.65, -3.17], ["Si", -10.13, 3.28, -1.04], ["Si", -7.85, 3.27, -5.28], ["Si", -9.0, 1.28, -3.16], ["Si", -5.6, 0.63, -1.05], ["Si", -7.9, 0.64, -5.28], ["Si", -11.27, 2.63, -9.5], ["Si", -3.41, -0.64, -7.39], ["Si", -1.14, -0.66, -11.61], ["Si", -2.3, -2.57, -9.54], ["Si", -10.12, 0.65, -7.39], ["Si", -12.41, 0.64, -11.63], ["Si", -11.25, 2.64, -3.16], ["Si", -3.4, -0.64, -1.05], ["Si", -1.1, -0.64, -5.27], ["Si", -2.25, -2.63, -3.16], ["Si", -7.85, 4.56, -13.71], ["Si", -12.41, 0.64, -5.27], ["Si", -2.25, 2.62, -9.47], ["Si", -5.55, 3.28, -7.44], ["Si", -3.43, 3.28, -11.55], ["Si", -4.5, 1.3, -9.49], ["Si", -1.1, 0.63, -7.38], ["Si", -3.39, 0.67, -11.58], ["Si", -9.0, -9.09, -9.49], ["Si", -12.38, -8.44, -7.4], ["Si", -10.1, -8.43, -11.61], ["Si", -4.51, 1.28, -3.17], ["Si", -1.09, 0.64, -1.06], ["Si", -3.4, 0.64, -5.27], ["Si", -11.25, -5.18, -15.84], ["Si", -14.64, -4.51, -13.69], ["Si", -12.34, -4.52, -17.93], ["Si", -6.74, 5.2, -9.47], ["Si", -10.18, -7.17, -13.77], ["Si", -5.55, 4.56, -11.55], ["Si", -11.27, -5.25, -9.46], ["Si", -14.58, -4.53, -7.4], ["Si", -12.44, -4.53, -11.52], ["Si", -13.45, -6.46, -9.46], ["Si", -10.12, -7.15, -7.38], ["Si", -12.41, -7.18, -11.62], ["Si", -8.99, 6.57, -9.48], ["Si", -7.9, -8.45, -13.7], ["Si", 1.16, 3.27, -11.6], ["Si", 0.0, 1.28, -9.49], ["Si", -7.84, 4.55, -7.38], ["Si", -10.17, 4.54, -11.6], ["Si", -15.71, -5.19, -9.49], ["Si", -7.92, -8.42, -7.37], ["Si", -5.59, -8.45, -11.61], ["Si", -6.73, -10.43, -9.5], ["Si", -14.6, -7.11, -7.37], ["Si", -10.15, 4.55, -5.27], ["Si", -13.5, -1.27, -15.77], ["Si", -5.58, -4.52, -13.75], ["Si", -5.68, -8.44, -5.22], ["Si", -4.5, -6.49, -15.81], ["Si", -12.37, -3.27, -13.67], ["Si", -14.65, -3.24, -17.92], ["Si", -6.76, -5.2, -15.85], ["Si", -10.15, -4.57, -13.74], ["Si", -7.85, -4.52, -17.95], ["Si", -9.0, -6.52, -15.85], ["Si", -5.59, -7.16, -13.71], ["Si", -1.14, 4.55, -11.61], ["V", -14.67, -5.83, -5.24], ["V", -8.99, -3.9, -15.84], ["V", -10.12, -5.83, -11.61], ["V", -7.88, -5.86, -7.38], ["V", -6.73, -7.81, -9.49], ["V", -10.1, -5.86, -5.25], ["V", -5.64, -1.95, -13.71], ["V", -12.4, -1.93, -11.6], ["V", -10.17, -1.96, -7.39], ["V", -9.04, -3.92, -9.48], ["V", -12.39, -1.96, -5.28], ["V", -7.89, 1.95, -13.72], ["V", -6.77, 0.0, -15.82], ["V", -5.61, -5.87, -11.59], ["V", -3.38, -5.85, -7.36], ["V", -5.63, -5.84, -5.29], ["V", -1.15, -1.95, -13.74], ["V", -11.27, 0.01, -15.83], ["V", -7.88, -1.95, -11.59], ["V", -5.64, -1.95, -7.38], ["V", -4.52, -3.9, -9.47], ["V", -7.89, -1.95, -5.27], ["V", -3.37, 1.94, -13.7], ["V", -4.51, -3.89, -3.16], ["V", -10.14, 1.94, -11.61], ["V", -7.86, 1.95, -7.4], ["V", -6.76, -0.03, -9.5], ["V", -10.13, 1.96, -5.27], ["V", -7.87, 1.98, -1.06], ["V", -6.76, -0.01, -3.17], ["V", -12.38, 1.96, -7.38], ["V", -11.27, 0.03, -9.5], ["V", -3.37, -1.95, -5.27], ["V", -10.12, 5.86, -13.71], ["V", -11.26, 0.01, -3.16], ["V", -5.62, 1.94, -11.62], ["V", -3.37, 1.94, -7.37], ["V", -2.24, 0.0, -9.48], ["V", -5.63, 1.96, -5.28], ["V", -10.12, -9.77, -7.38], ["V", -2.25, 0.0, -3.17], ["V", -7.86, 5.86, -11.59], ["V", -12.37, -5.82, -13.7], ["V", -14.63, -5.87, -11.61], ["V", -11.25, -7.8, -9.51], ["V", -1.13, 1.97, -11.59], ["V", -10.12, 5.86, -7.38], ["V", -8.98, 3.91, -9.5], ["V", -1.12, 1.96, -5.27], ["V", -16.87, -5.85, -7.39], ["V", -9.0, 3.92, -3.15], ["V", -5.61, -5.86, -17.95], ["V", -3.39, -5.84, -13.67], ["V", -13.48, -3.87, -15.82], ["V", -10.12, -5.81, -17.97], ["V", -7.88, -5.86, -13.73], ["V", -6.76, -7.82, -15.82]]}, "notes_on_the_results": {"doubts": ["The perfect crystal should give zero, but gives 19 µΩ·cm in PBEsol and 19 µΩ·cm in LDA, as the fit can take low transitions between a crystal's own bands for scattering. This value may be too high by about as much.", "The perfect crystal has few or slow carriers, which so few k-points sample poorly, so with few or weak defects the value may be off severalfold."]}, "run_times": ["relaxations with the learned potential PET-MAD, and not DFT, 4 runs (183 to 189 atoms): 20 to 39 s each on 4 vCPUs (AMD EPYC, Intel Xeon).", "PBEsol test for moments, in VASP, 4 runs (183 to 189 atoms): 1,002 to 1,736 s each on 32 vCPUs (AMD EPYC).", "PBEsol relaxation, in VASP, 4 runs (183 to 189 atoms): 495 to 1,812 s each on 32 vCPUs (AMD EPYC, Intel Xeon).", "r²SCAN single point with optical matrix elements, in VASP, 6 runs (183 to 189 atoms): 1,369 to 2,864 s each on 32 vCPUs (AMD EPYC, Intel Xeon).", "PBEsol single point with optical matrix elements, in VASP, 6 runs (183 to 189 atoms): 1,446 to 1,846 s each on 32 vCPUs (AMD EPYC).", "LDA single point with optical matrix elements, in VASP, 6 runs (183 to 189 atoms): 812 to 2,359 s each on 32 vCPUs (AMD EPYC, Intel Xeon)."]}